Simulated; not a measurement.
{"formula": "Ba3YB24", "space_group": "P4/mmm", "property": "optical response and colour of a metal", "method": {"name": "r²SCAN", "program": "dft", "known_error": "In our tests on 21 metals, its reflectance near 633 nm missed the measured one by 4 percentage points in the median, but by 19 to 28 in copper, TiN and AuAl₂, and in an earlier test by 38 in VN."}, "notes": ["The spectrum is that of independent particles, without local fields or spin–orbit coupling. The free electrons' damping isn't calculated, but taken as 0.1 eV. The transitions between bands are smeared by 0.1 eV, and their lifetimes, which would smooth peaks and dips, are left out.", "A reflectance is a flat surface's at normal incidence, and the colour is that of its mirror reflection in daylight. They and ε are means over polarisations. The film is free-standing and has that mean ε, and the sunlight is AM1.5G. The sphere is far smaller than the wavelength, and a value for a range is a mean over photon energy.", "The lowest plasmon is taken as the first energy at which ε₁ rises through zero with an ε₂ under 2, or under 5 if that zero is sharp. The strongest peak of energy loss can lie far higher."], "values": {"unscreened_plasma_energy_of_free_electrons_eV": 2.71, "least_unscreened_plasma_energy_over_polarisations_eV": 1.54, "polarisation_of_plasmon_and_onset": "across c", "lowest_plasmon_eV": 1.11, "interband_onset_eV": null, "width_of_clear_window_above_plasmon_eV": 0.99, "reflectance_percent": {"450 nm": 30, "550 nm": 27, "633 nm": 23, "650 nm": 22}, "permittivity_at_633_nm": {"ε1": 7.8, "ε2": 1.2}, "interband_ε2": {"0.5 eV": 1.7, "0.75 eV": 13, "1 eV": 5.9, "1.25 eV": 1.7, "1.5 eV": 0.97, "2 eV": 1.2, "3 eV": 5.8, "5 eV": 8.6}, "colour_CIELAB": {"L*": 58, "a*": -2, "b*": -6, "C*": 6}, "sunlight_absorbed_by_an_opaque_piece_percent": 69, "daylight_through_a_10_nm_film_percent": 69, "width_of_hyperbolic_range_eV": 0.33, "absorption_of_a_small_sphere_in_water_um2_per_um3": {"400 to 700 nm": 4.5, "700 to 1350 nm": 10}, "mean_interband_ε2_from_800_to_2500_nm": 4.7}, "structure": {"cell": {"a": 4.217, "c": 16.887}, "sites": [["Ba", "1a", 0, 0, 0], ["Ba", "2g", 0, 0, 0.2514], ["Y", "1b", 0, 0, 0.5], ["B", "2h", 0.5, 0.5, 0.0521], ["B", "2h", 0.5, 0.5, 0.2008], ["B", "2h", 0.5, 0.5, 0.3045], ["B", "2h", 0.5, 0.5, 0.4517], ["B", "8t", 0.2023, 0.5, 0.3795], ["B", "8t", 0.2044, 0.5, 0.1264]], "relaxed_in": "r²SCAN", "starting_structure": "a guess, made by putting other elements into another crystal's structure, and relaxing or resizing it with learned potentials"}, "ground_state": {"method": "r²SCAN", "program": "dft", "energy_above_hull_meV_per_atom": 0, "magnetic_order": "none"}, "notes_on_the_results": {"notes": ["The free electrons' plasma energy is 2.71 eV (3.1 across c and 1.5 along c). The plasmon is given for light polarised across c, where the crystal conducts best. With the transitions between bands, the lowest plasmon lies at 1.11 eV, where that polarisation's ε₁ rises through zero and ε₂, with the free electrons' part, is 0.92. By axis, the lowest plasmons are: 1.11 eV across c and 1.32 eV (a zero at 0.34 eV is too damped) along c.", "Up to 8 eV, the mean ε₂ of the transitions between bands has local peaks of 13 at 0.8 eV and 9.1 at 3.9 eV. For light polarised across c, the ε₂ of the transitions between bands is already over 1 at 0.3 eV, the lowest energy that is looked at, so no onset is given. But it falls under 1 higher up. Counting only energies below 5 eV, it stays there longest from 0.64 eV, and that stretch ends at 2.10 eV. It stays under 1 from the plasmon up to 2.10 eV, which is a clear window of 0.99 eV.", "Between 0.5 and 5 eV, a small sphere of it in water absorbs with its most prominent peak at 0.95 eV, where its cross-section for each volume is 49 μm² per μm³ and ε is −3.4 + 1.4i for the polarisation that absorbs most. The sphere's plasmon needs ε₁ near −3.5 and a small ε₂.", "From 0.39 eV to 0.72 eV the crystal is hyperbolic: ε₁ is negative for one polarisation and positive for another, and in both larger in size than ε₂. The loss matters least at 0.62 eV, where ε is −20 + 5.1i across c and 31 + 7.8i along c. Its lower end is set by the positive ε₁, and just beyond it ε is 5.1 + 5.1i along c. Its upper end is set by the positive ε₁, and just beyond it ε is 30 + 34i along c."]}, "run_times": {"this_property": ["r²SCAN single point with independent-particle optics (28 atoms, 200 k-points, 178 bands, k·p interpolation between the k-points): 22 s on 16 vCPUs (AMD EPYC)."]}}